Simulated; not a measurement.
{"formula": "Gd4Au2O9", "space_group": "Pbcn", "property": "refractive index and optical absorption", "method": {"name": "r²SCAN by independent particles, moved to HSE06's gap, without excitons, local fields, phonons or spin–orbit coupling", "program": "dft", "known_error": "We have no test on magnets, and in our tests on 54 other crystals with direct gaps over 1.2 eV, it missed the refractive index measured below the gap by 3% on average."}, "notes": ["In a magnet one shift for all transitions is crude, and those within an ion's own shell, which colour many such crystals, are missing. If p, d or f levels of Au form a band edge, spin–orbit coupling mixes them, which can brighten a weak or forbidden transition, though not one that parity forbids, and can shrink the spread between polarisations. r²SCAN misplaces the f levels of Gd, so the transitions from or to them are unreliable.", "Spin–orbit coupling, which is left out, narrows the band gap by an estimated 0.06 eV, and may move the onsets by as much.", "The onsets share the error of HSE06's gap. In our one test on a compound with trivalent Cu, Ag or Au, the mixed-valent AgO, HSE06's gap was a few tenths of an eV narrower than the measured one, though it often overstates other metals' gaps between d levels.", "The remaining notes are on the crystal's structure and ground state.", "The measured crystal that matches it was made under high pressure, and may be only metastable at normal pressure.", "The gap in r²SCAN is typically 20 to 30% too narrow, by our tests.", "r²SCAN can choose the wrong magnetic order, or give one to a crystal that really has none."], "values": {"refractive_index_at_long_wavelengths": 2.2, "electronic_permittivity": 4.84, "refractive_index_at_589_nm": 2.27, "refractive_index_at_589_nm_by_polarisation": {"along a": 2.35, "along b": 2.1, "along c": 2.35}, "birefringence_at_long_wavelengths": 0.212, "birefringence_at_589_nm": 0.249, "abbe_number": 24, "onset_of_direct_absorption_at_1_per_μm_eV": 4.02, "onset_above_band_gap_eV": 0.26, "onset_of_direct_absorption_at_10_per_μm_eV": 4.28, "direct_absorption_at_589_nm_per_μm": 0, "efficiency_of_an_ideal_solar_cell_0.5_μm_thick_by_direct_absorption_percent": 0.1}, "structure": {"cell": {"a": 11.771, "b": 5.966, "c": 11.775}, "sites": [["Gd", "8d", 0.011, 0.2411, 0.0904], ["Gd", "8d", 0.1589, 0.1974, 0.764], ["Au", "8d", 0.2283, 0.4192, 0.5107], ["O", "4c", 0, 0.0228, 0.25], ["O", "8d", 0.0758, 0.3873, 0.5886], ["O", "8d", 0.1143, 0.0631, 0.9458], ["O", "8d", 0.1629, 0.4385, 0.3507], ["O", "8d", 0.1972, 0.1268, 0.1594]], "relaxed_in": "r²SCAN", "starting_structure": "a measured one from the Crystallography Open Database"}, "ground_state": {"method": "r²SCAN", "program": "dft", "energy_above_hull_meV_per_atom": 1, "magnetic_order": "antiferromagnetic"}, "notes_on_the_results": {"notes": ["Every transition is moved up by 1.28 eV, which makes the least direct gap 3.76 eV, as in HSE06. That is also its band gap.", "The transition across r²SCAN's least direct gap, at Γ, is forbidden or nearly so: its Kane energy 2|p|²/m is under 0.01 eV. The first transition at that point whose mean Kane energy is 1 eV or more lies 1.54 eV higher.", "Some polarisation reaches 1 per μm at 3.97 eV, and at 4.06 eV all of them do, a spread of 0.10 eV. By axis, it is first reached at 4.03 eV along a, 4.06 eV along b and 3.97 eV along c.", "Up to 11 eV, the mean ε₂, smoothed by 0.1 eV, has peaks of 3.1 at 4.8 eV, 3.6 at 5.4 eV and 6.4 at 7.2 eV.", "In hindsight, the test on AgO probably shows no error of HSE06's."]}, "run_times": {"this_property": ["HSE06 single point with band energies (60 atoms, 4 k-points, bands at 8 k-points, spin-polarised): 3.6 min on 32 vCPUs (Intel Xeon).", "r²SCAN single point with independent-particle optics (60 atoms, 60 k-points, 30-point k-mesh for the optics, 697 bands, k·p interpolation between the k-points, spin-polarised): 22 min on 16 vCPUs (Intel Xeon).", "r²SCAN single point with independent-particle optics (60 atoms, 60 k-points, 1 k-point for the optics, 276 empty bands, spin-polarised): 22 min on 16 vCPUs (Intel Xeon).", "Together these used 14 vCPU-hours."]}}